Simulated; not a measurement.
{"formula": "YMgScS4", "space_group": "Imma", "property": "electronic permittivity and Born charges", "method": {"name": "HSE06 perturbation theory, with the ions held, on the structure from r²SCAN", "program": "dft", "known_error": "In our tests of HSE06 on 19 crystals without moments, the electronic permittivity was typically 2% from the measured one, and at worst 35% too low."}, "notes": ["The indices and the reflectance, at normal incidence, hold well below the gap and above the vibrations, and the polarisability is by Clausius and Mossotti's relation. A single permittivity is a mean over directions, and the single index and the reflectance follow from the mean electronic permittivity. The principal indices are listed lowest first, and the birefringence is their spread.", "Tensors have x along a and y in the plane of a and b, and a Born tensor is that of the atom at its site's listed position, with a row for each direction of the field. An element's sites are numbered in the structure's order.", "The structure's stability wasn't tested in HSE06.", "The remaining notes are on the crystal's structure and ground state.", "The gap in r²SCAN is typically 20 to 30% too narrow, by our tests."], "caution": "Some of these results are doubtful; see the notes after them.", "structure": {"cell": {"a": 7.642, "b": 7.774, "c": 10.908}, "sites": [["Y", "4a", 0, 0, 0], ["Mg", "4e", 0, 0.25, 0.6256], ["Sc", "4c", 0.25, 0.25, 0.25], ["S", "8h", 0, 0.0197, 0.2496], ["S", "8i", 0.246, 0.25, 0.0124]], "relaxed_in": "r²SCAN", "starting_structure": "a calculated one from the Alexandria database"}, "values": {"electronic_permittivity": 5.05, "refractive_index": 2.25, "principal_refractive_indices": [2.227, 2.246, 2.265], "birefringence": 0.038, "reflectance_below_the_gap": 0.147, "electronic_polarisability_Å3_per_formula_unit": 22.2, "electronic_permittivity_tensor": [[5.13, 0, 0], [0, 4.96, 0], [0, 0, 5.05]], "born_charges_e": [{"site": "Y", "mean": 3.5, "tensor": [[2.98, 0, 0], [0, 4.03, 1.09], [0, 1.16, 3.48]]}, {"site": "Mg", "mean": 2.41, "tensor": [[2.29, 0, 0], [0, 2.53, 0], [0, 0, 2.42]]}, {"site": "Sc", "mean": 3.43, "tensor": [[4.18, 0, 0.72], [0, 2.64, 0], [0.68, 0, 3.47]]}, {"site": "S1", "mean": -2.34, "tensor": [[-2.4, 0, 0], [0, -2.44, 0.06], [0, 0.09, -2.18]]}, {"site": "S2", "mean": -2.33, "tensor": [[-2.32, 0, 0.07], [0, -2.16, 0], [0.04, 0, -2.51]]}]}, "ground_state": {"method": "r²SCAN", "program": "dft", "energy_above_hull_meV_per_atom": 16, "magnetic_order": "none"}, "notes_on_the_results": {"notes": ["Those differ slightly, which adds to the error of any difference between the runs, and can by itself fail a check.", "The field's k-mesh was a little too coarse. So HSE06's response is corrected by two thirds of the change that r²SCAN shows from that mesh to a converged one, since HSE06's electronic permittivity changed by about that share in our tests. Uncorrected, the mean electronic permittivity is 4.95."]}, "run_times": {"this_property": ["HSE06 single point (14 atoms, 16 k-points): 25 s on 16 vCPUs (Intel Xeon).", "HSE06 DFPT permittivity and Born charges with their ground state (14 atoms, 16 k-points): 17 min on 16 vCPUs (Intel Xeon).", "r²SCAN DFPT permittivity and Born charges with their ground state (14 atoms, 16 k-points): 63 s on 16 vCPUs (Intel Xeon).", "r²SCAN DFPT permittivity and Born charges with their ground state (14 atoms, 48 k-points, further k-points of its own for the field's response): 20 s on 16 vCPUs (AMD EPYC).", "Together these used 5.0 vCPU-hours."]}}